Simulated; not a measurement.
{"formula": "Nb4Cr5MnFe2", "space_group": "Amm2", "property": "relaxed structure and formation energy", "method": {"name": "r²SCAN", "program": "dft", "known_error": "On magnetic metals in our tests, it missed measured formation enthalpies by 0.08 eV per atom and volumes by 2% on average. Its competing phases and elements may have used any of our builds. Put on one zero, their energies agreed within 0.13 meV per atom in nine of ten, but about one magnetic run in fifty ended in another state."}, "notes": ["A learned potential took the relaxation's first steps, and DFT finished it. No distortion of lower symmetry was looked for, except any that an order of spins or orbitals brings, so the crystal may be unstable against one.", "The hull is built from a list of measured and predicted phases of these elements, in the same method. Most of those were relaxed by a learned potential and then loosely by DFT, which in a few left the potential's cell as it was.", "In our tests the cohesive energies of 22 transition metals missed by 0.4 eV per atom on average, and a compound carries its elements' errors in proportion.", "The states at the Fermi level are averaged over about 0.1 eV.", "A label such as Nb1 counts that element's sites, in the structure's order.", "Our list of phases has no other structure of this formula, so none was compared.", "r²SCAN puts the magnetic metals Cr, Fe and Co too low in energy beside many of their compounds, so one that has been made can seem unstable, most of all where that element is among its competing phases. In our tests, the formation energies of CoSb, Co₂P, Zr₂Co, HfCo₂, FeGe, FeSi and Cr₃Si lay about 0.1 to 0.2 eV per atom above measured ones, but those of Pt's alloys with Cr or Fe (CrPt₃, FePt, FePt₃ and Fe₃Pt) lay about as far below.", "r²SCAN can give a metal moments that are too large, or that the real one lacks, and can choose the wrong order."], "caution": "Some of these results are doubtful; see the notes after them.", "values": {"formation_energy_eV_per_atom": 0.116, "energy_above_hull_meV_per_atom": 140, "cohesive_energy_eV_per_atom": 4.53, "band_gap_eV": 0.0, "states_at_fermi_level_per_eV_per_atom": 0.87, "unenhanced_sommerfeld_coefficient_mJ_per_K2_per_mol_of_atoms": 2.06, "density_g_per_cm3": 7.93, "volume_Å3_per_atom": 13.94, "magnetic_order": "ferrimagnetic", "kind_of_order_is_decided_in_this_method": false, "net_moment_μB_per_formula_unit": 1.87, "dimensions_of_bonding": 3, "is_polar": true, "nearest_neighbours_Å": {"Fe–Fe": 2.38, "Cr–Cr": 2.41, "Cr–Fe": 2.42, "Cr–Mn": 2.45, "Nb–Fe": 2.83, "Nb–Cr": 2.84}, "neighbours": {"Nb1": "7 Cr at 2.84 to 2.94 Å, 1 Mn at 2.86 Å, 4 Fe at 2.90 Å and 4 Nb (3 at 2.99 and 1 at 3.04 Å)", "Nb2": "2 Fe at 2.83 Å, 2 Mn at 2.85 Å, 8 Cr at 2.85 to 2.94 Å and 4 Nb (2 at 2.99, 1 at 3.03 and 1 at 3.04 Å)", "Cr1": "2 Cr at 2.43 Å, 4 Fe (2 at 2.44 and 2 at 2.53 Å) and 6 Nb (4 at 2.84 and 2 at 2.85 Å) [icosahedron]", "Cr2": "2 Fe at 2.42 Å, 3 Cr (1 at 2.43 and 2 at 2.48 Å), 1 Mn at 2.53 Å and 6 Nb (2 at 2.85, 2 at 2.87 and 2 at 2.94 Å) [icosahedron]", "Cr3": "4 Cr (1 at 2.41, 1 at 2.42 and 2 at 2.48 Å), 2 Mn at 2.45 and 2.52 Å and 6 Nb (2 at 2.86, 2 at 2.89 and 2 at 2.92 Å) [icosahedron]", "Mn": "6 Cr (2 at 2.45, 2 at 2.52 and 2 at 2.53 Å) and 6 Nb (4 at 2.85 and 2 at 2.86 Å) [icosahedron]", "Fe": "2 Fe at 2.38 and 2.46 Å, 4 Cr (2 at 2.42, 1 at 2.44 and 1 at 2.53 Å) and 6 Nb (2 at 2.83 and 4 at 2.90 Å) [icosahedron]"}, "lowest_mixture_of_other_formulas": [{"formula": "Cr", "share_of_atoms": 0.417}, {"formula": "Nb", "share_of_atoms": 0.271}, {"formula": "NbMnFe4", "space_group": "F-43m", "share_of_atoms": 0.25, "formation_energy_eV_per_atom": -0.086, "structure_is_from": "Alexandria"}, {"formula": "NbMn2", "space_group": "Ama2", "share_of_atoms": 0.062, "formation_energy_eV_per_atom": -0.037}], "energy_above_that_mixture_meV_per_atom": 140}, "structure": {"cell": {"a": 7.969, "b": 4.835, "c": 8.68}, "sites": [["Nb", "4c", 0.1879, 0, 0], ["Nb", "4c", 0.3102, 0, 0.3318], ["Cr", "2a", 0, 0, 0.4962], ["Cr", "4c", 0.2437, 0, 0.6655], ["Cr", "4e", 0.5, 0.2495, 0.0842], ["Mn", "2b", 0.5, 0, 0.8383], ["Fe", "4d", 0, 0.2457, 0.2513]], "relaxed_in": "r²SCAN", "before_relaxation": {"source": "a calculated one, made by putting other elements into a structure from the Materials Project or the Crystallography Open Database and relaxing it with the learned potential PET-OMat", "space_group": "Amm2", "cell": {"a": 7.94, "b": 4.912, "c": 8.366}, "sites": [["Nb", "4c", 0.186, 0, 0], ["Nb", "4c", 0.31, 0, 0.3321], ["Cr", "2a", 0, 0, 0.4874], ["Cr", "4c", 0.2412, 0, 0.6669], ["Cr", "4e", 0.5, 0.2462, 0.0787], ["Mn", "2b", 0.5, 0, 0.8323], ["Fe", "4d", 0, 0.2468, 0.2481]]}}, "notes_on_the_results": {"notes": ["The formation energy is relative to bcc Nb, antiferromagnetic bcc Cr, antiferromagnetic δ-Mn (lower in r²SCAN than its usual form) and ferromagnetic bcc Fe.", "The magnetic order is undecided, since the lowest states are too close to rank with confidence.", "In its magnetic order, a distortion strains the crystal by up to 0.9%, which is averaged out in the structure that is given."]}, "run_times": {"relaxation_and_ground_state": ["The learned potential PET-OMat, first guess at the structure, which DFT may not use (12 atoms): 11 s on 4 vCPUs (AMD EPYC).", "r²SCAN single point, 5 runs (12 atoms, spin-polarised): from 92 s to 6.6 min (both of those: 75 k-points) on 4 vCPUs, summing to 24 min.", "r²SCAN single point, 6 runs (spin-polarised, light settings): from 98 s to 4.2 min (both of those: 12 atoms, 240 k-points) on 16 vCPUs, summing to 15 min.", "r²SCAN single point, 2 runs (12 atoms, 180 k-points, spin-polarised, light settings): 26 to 39 s each on one H100 GPU.", "r²SCAN relaxation, 2 runs (12 atoms, 256 k-points, spin-polarised): 40 s (4 steps) and 69 s (14 steps) on 16 vCPUs.", "r²SCAN relaxation, 7 runs (spin-polarised): from 2.5 min (12 atoms, 240 k-points, 12 steps) to 8.0 min (12 atoms, 256 k-points, 11 steps) on 4 vCPUs, summing to 34 min.", "r²SCAN single point, 63 runs: from 15 s (12 atoms, 240 k-points, light settings) to 16 min (12 atoms, 240 k-points, spin-polarised, light settings) on 4 vCPUs, summing to 2.2 h.", "r²SCAN single point, 23 runs (spin-polarised): from 14 s to 2.4 min (both of those: 12 atoms, 240 k-points, light settings) on 16 vCPUs, summing to 20 min.", "r²SCAN single point, 2 runs (24 atoms, 120 k-points, spin-polarised, light settings): 5 s each on one H100 GPU.", "r²SCAN single point, with its SCF unconverged, 3 runs (12 atoms, spin-polarised, light settings): from 4.8 min (180 k-points) to 13 min (240 k-points) on 4 vCPUs (Intel Xeon), summing to 29 min.", "r²SCAN single point with band energies (12 atoms, 600 k-points, bands at 404 k-points, spin-polarised): 7 s on one H100 GPU.", "Together these used 24 vCPU-hours and 81 s of an H100."]}}